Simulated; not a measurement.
{"formula": "ZnRe2O8", "space_group": "P-3m1", "property": "orbital make-up of the electronic states", "method": {"name": "r²SCAN+rVV10, with Löwdin's projections of the states", "program": "our DFT code", "known_error": "In our tests on 61 crystals, our DFT code and VASP agreed within 0.05 eV on a centre and 1 point on a share nine times in ten, but another choice of orbitals often changes a share by 10 to 60% of itself, and typically moves a centre by 0.1 eV, or by 0.3 for an early metal's d and 0.7 for a metal's p."}, "notes": ["Our DFT code projects the states on free atoms' orbitals, made orthogonal by Löwdin's method, and our own script averages over energy, so counts and shares are approximate.", "A shell's centre is the mean energy of the middle 80% of its filled states, over all its element's atoms, and its marks are the means around their 10% and 90% points. Its count includes its share of the bonds, so a formally empty shell has one too.", "What a shell has below the lowest energy that is counted, as in the 2s bands of N, O and F, is left out, so its count can be short.", "In our tests against measurement (in arXiv:1505.05245 and arXiv:2007.11150), r²SCAN put the d states of Zn and Cd 1.6 to 3.2 eV too high.", "Energies are from the valence-band top, and states are counted down to −12 eV, or −17 for Zn 3d. A shell may have gaps between its marks, so its centre is a mean and needn't be a level. Weight in a distant band can pull a mark far out, and the centre too.", "The shares of the highest filled and the lowest empty state are means over any states that are degenerate with them. Those within 0.3 eV can differ, since a flatter band nearby can outweigh that state.", "The rest of the states lies in shells that aren't named, such as most elements' outer s, or in no orbital, as between the atoms. Most metals' empty p shells aren't projected on, so their neighbours' counts and shares take in part of that weight.", "These states are calculated without spin–orbit coupling, which would split Re 5d.", "The remaining notes are on the crystal's structure and ground state.", "The gap in r²SCAN+rVV10 is typically 20 to 30% too narrow, by our tests."], "structure": {"cell": {"a": 5.714, "c": 6.002}, "sites": [["Zn", "1a", 0, 0, 0], ["Re", "2d", "1/3", "2/3", 0.2905], ["O", "2d", "1/3", "2/3", 0.5757], ["O", "6i", 0.1682, 0.8318, 0.1962]], "relaxed_in": "r²SCAN+rVV10", "starting_structure": "a calculated one from the Materials Project"}, "values": {"filled_shells": {"Zn 3d": {"electrons_per_atom": 9.9, "centre_eV": -3.32, "lower_mark_eV": -5.2, "upper_mark_eV": -1.0}, "Re 5d": {"electrons_per_atom": 3.9, "centre_eV": -4.23, "lower_mark_eV": -5.4, "upper_mark_eV": -2.9}, "O 2p": {"electrons_per_atom": 4.8, "centre_eV": -2.08, "lower_mark_eV": -5.0, "upper_mark_eV": -0.3}}, "shares_within_0.3_eV_of_the_valence_band_top_percent": {"O 2p": 93, "Zn 3d": 5, "the rest": 2}, "shares_within_0.3_eV_of_the_conduction_band_bottom_percent": {"Re 5d": 49, "O 2p": 45, "the rest": 6}, "shares_of_the_highest_filled_state_percent": {"O 2p": 92, "Zn 3d": 7, "the rest": 1}, "shares_of_the_lowest_empty_state_percent": {"Re 5d": 48, "O 2p": 43, "the rest": 9}}, "ground_state": {"method": "r²SCAN+rVV10", "program": "our DFT code", "energy_above_hull_meV_per_atom": 0, "magnetic_order": "none"}, "notes_on_the_results": {"notes": ["The remaining notes are on the crystal's structure and ground state.", "The crystal's relaxation began in space group P-3 with 11 atoms in the primitive cell, and ended within 0.03 Å of the higher symmetry of space group P-3m1."]}, "run_times": {"this_property": ["Our DFT code, r²SCAN+rVV10 single point with density of states (11 atoms, 100 k-points, 1,089-point k-mesh for the density of states): 8 s on 16 vCPUs (AMD EPYC)."]}}